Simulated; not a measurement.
{"formula": "RbInS2", "space_group": "I4/mcm", "property": "electric field gradients and quadrupole couplings", "method": {"name": "r²SCAN+rVV10", "program": "dft", "known_error": "In our tests on 74 crystals, 83 quadrupole couplings of various elements lay typically 10% from the measured ones, and within 25% four times in five, though small ones can be far off."}, "notes": ["The gradients are for atoms at rest. Vzz is the tensor's principal value of largest size. A coupling is the size of eQVzz/h, for the isotope's tabulated quadrupole moment Q (Stone, IAEA, INDC(NDS)-0833, 2021).", "Spin–orbit coupling is left out, which can move the gradients at and beside In. In our tests it moved some heavy elements' by next to nothing, and Bi's in Bi₂Se₃ by over half.", "The remaining notes are on the crystal's structure and ground state.", "The gap in r²SCAN+rVV10 is typically 20 to 30% too narrow, by our tests."], "caution": "The crystal's structure or ground state is in some doubt; see the notes after the results.", "structure": {"cell": {"a": 7.966, "c": 6.753}, "sites": [["Rb", "4a", 0, 0, 0.25], ["In", "4b", 0, 0.5, 0.25], ["S", "8h", 0.1635, 0.6635, 0]], "relaxed_in": "r²SCAN+rVV10", "starting_structure": "a calculated one from the Materials Cloud three-dimensional crystals database, as copied in the data set Massive Atomic Diversity"}, "values": {"sites": {"Rb": {"Vzz_1e21_V_per_m2": 5.21, "asymmetry": 0.0, "isotope": "87Rb", "quadrupole_coupling_size_MHz": 16.8, "highest_NQR_line_MHz": 8.42}, "In": {"Vzz_1e21_V_per_m2": -6.66, "asymmetry": 0.0, "Vzz_axis": "along c", "isotope": "115In", "quadrupole_coupling_size_MHz": 124, "highest_NQR_line_MHz": 20.7}, "S": {"Vzz_1e21_V_per_m2": -10.2, "asymmetry": 0.57, "isotope": "33S", "quadrupole_coupling_size_MHz": 17.1, "highest_NQR_line_MHz": 8.97}}}, "ground_state": {"method": "r²SCAN+rVV10", "program": "dft", "energy_above_hull_meV_per_atom": 24, "magnetic_order": "none"}, "notes_on_the_results": {"notes": ["By Löwdin's projections, In's p orbital along the axis of Vzz holds 0.51 electrons, and the two across it 0.52 each on average. These counts move charge from anions to cations, so they compare only between sites with like neighbours, and to about 0.03 electron. In our tests an imbalance of under 0.2 electron followed the gradient poorly.", "The remaining notes are on the crystal's structure and ground state.", "The crystal lies 24 meV per atom above another structure of this formula, a measured one (COD 1535651) in space group C2/c."]}, "run_times": {"this_property": ["r²SCAN+rVV10 single point with electric field gradients (8 atoms, 192 k-points): 9 s on 4 vCPUs (AMD EPYC).", "r²SCAN+rVV10 single point (8 atoms, 192 k-points): 10 s on 4 vCPUs (AMD EPYC).", "Together these used 76 vCPU-seconds."]}}